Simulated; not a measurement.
{"formula": "InF3", "space_group": "Cmcm", "property": "band gap", "method": {"name": "HSE06, without phonons or spin–orbit coupling, but for the values that name the coupling", "program": "dft"}, "values": {"band_gap_eV": 6.47, "gap_type": "direct", "valence_top_at": "Γ", "conduction_bottom_at": "Γ", "least_direct_gap_eV": 6.47, "band_gap_with_spin_orbit_eV": 6.46}, "measured": ["Measured on InF3 (R-3c): band gap 8.2 eV."], "structure": {"cell": {"a": 7.946, "b": 13.572, "c": 7.974}, "sites": [["In", "4a", 0, 0, 0], ["In", "8d", 0.25, 0.25, 0], ["F", "4c", 0, 0.0436, 0.25], ["F", "8f", 0, 0.2808, 0.0536], ["F", "8g", 0.208, 0.7157, 0.25], ["F", "16h", 0.1831, 0.105, 0.5492]], "relaxed_in": "r²SCAN", "starting_structure": "a guess, made by putting other elements into another crystal's structure, and relaxing or resizing it with learned potentials"}, "ground_state": {"method": "r²SCAN", "program": "dft", "energy_above_hull_meV_per_atom": 12, "band_gap_eV": 5.24, "magnetic_order": "none"}, "notes_on_the_results": {"notes": ["The gap with spin–orbit coupling is HSE06's, less the 0.01 eV that the coupling takes from the gap in r²SCAN on this structure.", "The remaining notes are on the crystal's structure and ground state.", "The crystal lies 12 meV per atom above another structure of this formula, a measured one (COD 1535574) in space group R-3c."], "on_the_method": {"known_error": "In our tests on 19 halides to which it gave over 6 eV, HSE06 was 2 eV narrower than the measured gap on average."}}, "run_times": {"this_property": ["HSE06 single point with band energies (24 atoms, 3×3×3 k-mesh, bands at 5 k-points): 32 s on 16 vCPUs (Intel Xeon).", "r²SCAN+SOC single point with band energies (24 atoms, 3×3×3 k-mesh, with a search for the band edges over many further k-points): 27 s on 16 vCPUs (Intel Xeon).", "Together these used 16 vCPU-minutes.", "Of these, the runs added for a study of the band edges with spin–orbit coupling (methods run: r²SCAN+SOC) used 7.2 vCPU-minutes.", "A calculation may also rest on runs that weren't added for it."]}}